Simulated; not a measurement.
{"formula": "RbPo", "space_group": "Pbam", "property": "electric field gradients and quadrupole couplings", "method": {"name": "r²SCAN+rVV10", "program": "dft", "known_error": "In our tests on 74 crystals, 83 quadrupole couplings of various elements lay typically 10% from the measured ones, and within 25% four times in five, though small ones can be far off."}, "notes": ["The gradients are for atoms at rest. Vzz is the tensor's principal value of largest size. A coupling is the size of eQVzz/h, for the isotope's tabulated quadrupole moment Q (Stone, IAEA, INDC(NDS)-0833, 2021).", "Spin–orbit coupling is left out, which can move the gradients at and beside Po. In our tests it moved some heavy elements' by next to nothing, and Bi's in Bi₂Se₃ by over half.", "We haven't compared a gradient at Po with measurement, so the known error doesn't cover it.", "The remaining notes are on the crystal's structure and ground state.", "Nearly all the compounds of Po from which the hull is built are copies of like elements' compounds, so a missing competing phase is likelier than usual.", "The ground state's two gaps alone don't show whether spin–orbit coupling has inverted the bands.", "Without spin–orbit coupling, the gap in r²SCAN+rVV10 of a compound of Pb, Bi or Po can be far wider than the real one, as it is in PbTe and Bi₂Te₃.", "With spin–orbit coupling a gap in r²SCAN+rVV10 is usually too narrow, unless the bands are inverted, so it needn't be nearer the real one than the gap without."], "caution": "Some of these results are doubtful; see the notes after them.", "values": {"sites": {"Rb": {"Vzz_1e21_V_per_m2": 3.39, "asymmetry": 0.86, "Vzz_axis": "towards a neighbouring Rb", "isotope": "87Rb", "quadrupole_coupling_size_MHz": 10.9, "highest_NQR_line_MHz": 6.1}, "Po": {"Vzz_1e21_V_per_m2": 169, "asymmetry": 0.13}}}, "structure": {"cell": {"a": 5.79, "b": 11.145, "c": 5.052}, "sites": [["Rb", "4g", 0.1773, 0.1305, 0], ["Po", "4h", 0.1527, 0.388, 0.5]], "relaxed_in": "r²SCAN+rVV10", "starting_structure": "a guess, made by putting other elements into another crystal's structure, with its cell estimated from like compounds, by learned potentials and a fit to DFT's volumes"}, "ground_state": {"method": "r²SCAN+rVV10", "program": "dft", "energy_above_hull_meV_per_atom": 0, "magnetic_order": "none"}, "notes_on_the_results": {"notes": ["Where the asymmetry is near 1, Vzz's sign and axis say little."]}, "run_times": {"this_property": ["r²SCAN+rVV10 single point with electric field gradients (8 atoms, 120 k-points): 43 s on 4 vCPUs (Intel Xeon)."]}}